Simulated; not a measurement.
{"formula": "Hf2RuIr", "space_group": "Cmcm", "property": "optical response and colour of a metal", "method": {"name": "r²SCAN", "program": "dft", "known_error": "In our tests on 21 metals, its reflectance near 633 nm missed the measured one by 4 percentage points in the median, but by 19 to 28 in copper, TiN and AuAl₂, and in an earlier test by 38 in VN."}, "notes": ["The spectrum is that of independent particles, without local fields or spin–orbit coupling. The free electrons' damping isn't calculated, but taken as 0.1 eV. The transitions between bands are smeared by 0.1 eV, and their lifetimes, which would smooth peaks and dips, are left out.", "A reflectance is a flat surface's at normal incidence, and the colour is that of its mirror reflection in daylight. They and ε are means over polarisations. The film is free-standing and has that mean ε, and the sunlight is AM1.5G. The sphere is far smaller than the wavelength, and a value for a range is a mean over photon energy.", "The lowest plasmon is taken as the first energy at which ε₁ rises through zero with an ε₂ under 2, or under 5 if that zero is sharp. The strongest peak of energy loss can lie far higher. Over 8 eV ε₁ often grazes zero, so the plasmon can be many eV wide, and another zero could have counted. Its energy hasn't been tested against measurement."], "values": {"unscreened_plasma_energy_of_free_electrons_eV": 4.22, "least_unscreened_plasma_energy_over_polarisations_eV": 3.02, "polarisation_of_plasmon_and_onset": "along a", "lowest_plasmon_eV": 13.7, "interband_onset_eV": null, "reflectance_percent": {"450 nm": 46, "550 nm": 48, "633 nm": 52, "650 nm": 52}, "permittivity_at_633_nm": {"ε1": 5.0, "ε2": 21}, "interband_ε2": {"0.5 eV": 44, "0.75 eV": 49, "1 eV": 31, "1.25 eV": 22, "1.5 eV": 21, "2 eV": 20, "3 eV": 17, "5 eV": 15}, "colour_CIELAB": {"L*": 75, "a*": 1, "b*": 2, "C*": 3}, "sunlight_absorbed_by_an_opaque_piece_percent": 46, "daylight_through_a_10_nm_film_percent": 24, "width_of_hyperbolic_range_eV": 0.0, "absorption_of_a_small_sphere_in_water_um2_per_um3": {"400 to 700 nm": 11, "700 to 1350 nm": 5.4}, "mean_interband_ε2_from_800_to_2500_nm": 34}, "structure": {"cell": {"a": 3.206, "b": 19.562, "c": 4.457}, "sites": [["Hf", "4c", 0, 0.0582, 0.25], ["Hf", "4c", 0, 0.8083, 0.25], ["Ru", "4c", 0, 0.4409, 0.25], ["Ir", "4c", 0, 0.6695, 0.25]], "relaxed_in": "r²SCAN", "starting_structure": "a calculated one from the Open Quantum Materials Database"}, "ground_state": {"method": "r²SCAN", "program": "dft", "energy_above_hull_meV_per_atom": 51, "magnetic_order": "none"}, "notes_on_the_results": {"notes": ["The free electrons' plasma energy is 4.22 eV (4.9 along a, 3.0 along b and 4.5 along c). The plasmon is given for light polarised along a, where the crystal conducts best. That polarisation's ε₁ first rises through zero at 1.50 eV, but with an ε₂ of 20 that is too damped to count as a plasmon. The lowest zero that is sharp, or has little loss, is the plasmon at 13.70 eV.", "Up to 8 eV, the mean ε₂ of the transitions between bands has local peaks of 52 at 0.7 eV and 19 at 4.0 eV. For light polarised along a, the ε₂ of the transitions between bands is already over 1 at 0.3 eV, the lowest energy that is looked at, so no onset is given. A clear window, in which it stays under 1 just above the plasmon, is looked for only where the plasmon lies under 5 eV.", "The absorption of a small sphere of it in water has no strong, clear peak between 0.5 and 5 eV, but rises to 36 μm² per μm³ by 5 eV. The sphere's plasmon needs ε₁ near −3.5 and a small ε₂.", "From 0.38 eV to 1.50 eV, ε₁ is negative for one polarisation and positive for another, and that is the widest of several such stretches. But to count as hyperbolic it has to be larger in size than ε₂ in both, and no such range is 0.05 eV wide. Within that stretch it comes nearest at 0.52 eV, where ε is −39 + 63i along a, 29 + 47i along b and −22 + 65i along c."]}, "run_times": {"this_property": ["r²SCAN single point with independent-particle optics (8 atoms, 450 k-points, 225-point k-mesh for the optics, 168 bands, k·p interpolation between the k-points): 3.7 min on 4 vCPUs (Intel Xeon)."]}}